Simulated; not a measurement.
{"formula": "BaCa2S3", "space_group": "P-3m1", "property": "spin–orbit splittings at the band edges", "method": {"name": "r²SCAN with spin–orbit coupling", "program": "dft", "known_error": "In our tests on 11 semiconductors with no atom heavier than tellurium, r²SCAN's split-off energies were typically 5% under the measured ones (in Carrier and Wei, arXiv:cond-mat/0403409), while its gaps are usually too narrow, and its spin splittings have had only one test against measurement (Sakano et al., arXiv:1205.3005)."}, "notes": ["The bands, and so the gap, were made self-consistent with spin–orbit coupling, with no atom moved.", "The crystal has an inversion, which with time reversal keeps every level twofold, so no band's spins are split.", "The remaining notes are on the crystal's structure and ground state.", "The gap in r²SCAN+rVV10 is typically 20 to 30% too narrow, by our tests."], "structure": {"cell": {"a": 4.168, "c": 10.311}, "sites": [["Ba", "1a", 0, 0, 0], ["Ca", "2d", "1/3", "2/3", 0.3456], ["S", "1b", 0, 0, 0.5], ["S", "2d", "1/3", "2/3", 0.8081]], "relaxed_in": "r²SCAN+rVV10", "starting_structure": "a calculated one from the Open Quantum Materials Database"}, "values": {"r²SCAN_gap_without_the_coupling_eV": 2.43, "r²SCAN_gap_with_the_coupling_eV": 2.41, "valence_top_at": "Γ", "conduction_bottom_at": "M", "valence_split_off_energy_eV": 0.11, "valence_spin_splitting_meV": 0, "valence_spin_splitting_coefficient_α_eV_Å": 0, "conduction_spin_splitting_meV": 0, "conduction_spin_splitting_coefficient_α_eV_Å": 0}, "ground_state": {"method": "r²SCAN+rVV10", "program": "dft", "energy_above_hull_meV_per_atom": 46, "magnetic_order": "none"}, "notes_on_the_results": {"notes": ["Without the coupling, the valence edge at Γ has three levels within 85 meV. With it, the second pair of levels there lies 71 meV lower than the first, and the third 157 meV lower. That fits one threefold level which the crystal field has split, with a split-off energy of 105 meV, though the levels' orbitals weren't examined.", "Without the coupling, the conduction edge isn't a threefold level that lies clear of the other bands, so it gets no split-off energy."]}, "run_times": {"this_property": ["r²SCAN single point, 2 runs (6 atoms): 5 s (72 k-points) and 6 s (243 k-points) on 4 vCPUs (AMD EPYC).", "r²SCAN single point with band energies, 2 runs (6 atoms, 72 k-points): 6 s (bands at 11 k-points) and 8 s (bands at 58 k-points) on 4 vCPUs (AMD EPYC).", "r²SCAN+SOC single point with band energies (6 atoms, 72 k-points, with a search for the band edges over many further k-points): 7 s on 16 vCPUs (AMD EPYC).", "Together these used 3.5 vCPU-minutes."]}}